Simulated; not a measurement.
{"formula": "V", "space_group": "Im-3m", "property": "the thermal expansion, the Grüneisen parameter, and the volume and bulk modulus when warm", "method": {"name": "quasi-harmonic phonons, starting from the crystal as relaxed in r²SCAN", "program": "The DFT code; the learned potential PET-OMAD; the learned potential PET-MAD; the learned potential PET-OMat", "settings": {"functional": "r2SCAN", "axes": false}, "run_in": "r²SCAN", "by_quantity": ["bulk modulus: r²SCAN, Reuss's bound at 300 K", "Grüneisen parameter, linear thermal expansion: r²SCAN, quasi-harmonic to first order, at 300 K", "heat capacity: r²SCAN, quasi-harmonic to first order, at constant pressure, with the electrons' part, if any, at 300 K", "mean linear thermal expansion: r²SCAN, quasi-harmonic to first order"], "in_general": "Phonons at a few wavevectors are calculated with the crystal pulled and pushed, after relaxing it in the chosen functional. Grüneisen's relation gives the expansion, at the volume of 0 K. Further anharmonicity and magnetic disorder are left out. For 50 simple crystals at 300 K, PBEsol and r²SCAN were typically 5–10% off measurement, and one time in ten a quarter off (Adachi, 2009; Corruccini and Gniewek, 1961; others). The DFT code gives the forces and stresses. Our own scripts take the compliance and the phonons by finite differences, and sum over the modes. Learned potentials, on structures that they relaxed, usually guide the choice of wavevectors and swelling.", "caveats": ["Learned potentials only chose its wavevectors and screened its stability.", "This first-order formula was chosen here over the full quasi-harmonic one because it matched measured expansions better, and this crystal may have been among those compared."]}, "caution": "Some of these results are doubtful; see the notes after them.", "structure": {"cell": {"a": 2.982}, "sites": [["V", "2a", 0, 0, 0]], "relaxed_in": "r²SCAN", "starting_structure": "a measured one from the Crystallography Open Database"}, "values": {"mean_linear_thermal_expansion_at_300_K_by_r²SCAN_in_10⁻⁶/K": 8.5, "mean_linear_thermal_expansion_from_300_to_1000_K_by_r²SCAN_in_10⁻⁶/K": 9.2, "mean_Grüneisen_parameter_at_300_K_by_r²SCAN": 1.59, "thermal_pressure_coefficient_at_300_K_by_r²SCAN_in_MPa/K": 4.84, "Reuss_bulk_modulus_at_300_K_by_r²SCAN_in_GPa": "187.3 (and 192.4 at 0 K without vibrations)", "heat_capacity_at_constant_pressure_at_300_K_by_r²SCAN_in_J/(K·mol_of_atoms)": 24.8, "volume_at_300_K_with_vibrations_by_r²SCAN_in_Å³_per_atom": "13.38 (and 13.26 without them)", "mean_linear_thermal_expansion_at_300_K_in_the_full_quasi-harmonic_approximation_by_r²SCAN_in_10⁻⁶/K": 8.8, "share_of_the_positive_part_of_the_expansion_at_300_K_that_modes_with_a_negative_Grüneisen_parameter_cancel_by_r²SCAN_in_%": 0}, "notes_on_the_results": {"notes": ["Thermal expansion, quasi-harmonic to first order, in the DFT code with r²SCAN. The phonons are frozen waves at 12 special wavevectors, in supercells of up to 6 atoms, with the crystal pulled and pushed by up to 0.8%. The wavevectors were chosen by the learned potentials PET-OMAD and PET-MAD, which give 8.6 and 7.8 × 10⁻⁶/K for the mean coefficient, on structures that the potentials relaxed and DFT didn't. In our tests such a set typically missed a denser one's mean coefficient by 1%, and one time in ten by 4%.", "At 300 K the mean linear coefficient is 8.5 × 10⁻⁶/K. The mean coefficient is 5.0 at 100 K, 7.7 at 200 K, 8.8 at 400 K, 9.1 at 500 K, 9.4 at 700 K, 9.7 at 1000 K and 10.0 at 1300 K, and averages 9.2 from 300 to 1000 K. The modes and the stiffness are kept as at 0 K, so a real crystal's coefficient usually rises further when hot.", "At 300 K the coefficient is the mean Grüneisen parameter, 1.59, times the heat capacity, 3.05 J/(K cm³), over three times the bulk modulus, 190.2 GPa by Reuss's bound, all at the volume that zero-point motion gives at 0 K. The first two multiply to the thermal pressure coefficient, by which the pressure rises at fixed volume: 4.84 MPa/K. The full quasi-harmonic approximation, which lets the crystal soften as it swells and here, as a simplification, takes each frequency as a straight line in the strain, gives 8.8 × 10⁻⁶/K, which is no surer.", "The lowest third of the modes, at 125 cm⁻¹ on average, have a Grüneisen parameter of 1.37, and add 2.4 × 10⁻⁶/K to the mean coefficient. For the middle third (187 cm⁻¹) those are 1.55 and 2.6, and for the highest (235 cm⁻¹) 1.94 and 3.2. In our test, a finer set of wavevectors typically moved such a parameter by under 0.1, but by up to 0.4, and a frequency by up to 6%. The electrons add 0.3 × 10⁻⁶/K to the mean coefficient. No mode at these wavevectors has a negative Grüneisen parameter.", "Zero-point motion changes the static crystal's volume by +0.37%, and warming to 300 K by a further +0.50%, which makes 13.38 Å³ per atom. That takes the bulk modulus from the static crystal's 192.4 GPa to 187.3. The heat capacity at 300 K is 24.5 J/(K·mol of atoms) at constant volume, and 24.8 at constant pressure. Of each, 1.2 is the electrons'.", "The calculated modes' frequencies follow, in cm⁻¹ at the volume of 0 K, with each one's Grüneisen parameter under an even pressure in brackets. At q = (1/6, 1/6, 0), which stands for 5.6% of the zone: 53 (0.57), 78 (1.51), 135 (1.91). At N, which stands for 2.8% of the zone: 177 (1.30), 201 (3.38), 238 (0.72). At q = (1/3, 1/6, 1/6), which stands for 11.1% of the zone: 79 (1.10), 129 (1.16), 205 (1.94). At q = (1/2, 1/3, 1/6), which stands for 22.2% of the zone: 168 (1.88), 176 (1.29), 232 (2.21). At q = (1/3, 0, 0), which stands for 5.6% of the zone: 2 × 65 (0.45), 200 (1.80). At q = (1/2, 1/6, 0), which stands for 11.1% of the zone: 156 (1.44), 176 (0.96), 232 (2.03). At q = (2/3, 1/3, 0), which stands for 11.1% of the zone: 169 (1.28), 216 (2.88), 243 (0.99). At q = (2/3, 1/6, 1/6), which stands for 11.1% of the zone: 184 (1.02), 213 (1.63), 234 (2.10). At q = (1/3, 1/3, 1/3), which stands for 7.4% of the zone: 2 × 152 (1.71), 236 (2.19). At q = (1/2, 1/2, 1/3), which stands for 5.6% of the zone: 185 (1.89), 192 (1.75), 198 (2.93). At q = (5/6, 1/6, 0), which stands for 5.6% of the zone: 231 (1.29), 253 (2.07), 263 (1.49). At H, which stands for 0.9% of the zone: 3 × 272 (1.65). Here q is in the reciprocal axes of the conventional cell.", "In DFT the crystal is stable at the wavevectors that were calculated, near the volume that zero-point motion gives it, and hasn't been tested elsewhere. The electrons are smeared by 0.25 eV, which can hide an instability that comes from states near the Fermi level. The crystal is stable throughout the zone in the learned potentials PET-OMAD, PET-MAD and PET-OMat, on structures that the potentials relaxed and DFT didn't. Left out are defects, melting and other changes of phase, and any anharmonicity beyond the modes' shift with strain. In our test the first-order coefficient in plain r²SCAN was 15% too low for Ti, and 11% for Cu."], "on_the_method": {"caveats": ["The crystal is stable throughout the zone in the learned potentials PET-OMAD, PET-MAD and PET-OMat, on structures that the potentials relaxed and DFT didn't. Left out are defects, melting and other changes of phase, and any anharmonicity beyond the modes' shift with strain. In our test the first-order coefficient in plain r²SCAN was 15% too low for Ti, and 11% for Cu.", "The wavevectors were chosen by the learned potentials PET-OMAD and PET-MAD, which give 8.6 and 7.8 × 10⁻⁶/K for the mean coefficient, on structures that the potentials relaxed and DFT didn't. In our tests such a set typically missed a denser one's mean coefficient by 1%, and one time in ten by 4%.", "For the middle third (187 cm⁻¹) those are 1.55 and 2.6, and for the highest (235 cm⁻¹) 1.94 and 3.2. In our test, a finer set of wavevectors typically moved such a parameter by under 0.1, but by up to 0.4, and a frequency by up to 6%."]}}, "run_times": {"this_calculation": ["The learned potential PET-OMAD, relaxation, and quasi-harmonic phonons in supercells (1-atom unit cell): 30 s on 4 vCPUs (AMD EPYC).", "The learned potential PET-MAD, relaxation, and quasi-harmonic phonons in supercells (1-atom unit cell): 38 s on 4 vCPUs (AMD EPYC).", "The learned potential PET-OMat, relaxation, and quasi-harmonic phonons in supercells (1-atom unit cell): 28 s on 4 vCPUs (AMD EPYC).", "r²SCAN single point, 32 runs: from 2 s (1 atom, 26×26×26 k-mesh) to 31 s (6 atoms, 392 k-points) on 4 vCPUs, summing to 8.9 min.", "Together these used 42 vCPU-minutes."]}}